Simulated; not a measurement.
{"formula": "Sn2OBrF", "space_group": "Cmme", "property": "orbital make-up of the electronic states", "method": {"name": "r²SCAN, with Löwdin's projections of the states", "program": "our DFT code", "known_error": "In our tests on 61 crystals, our DFT code and VASP agreed within 0.05 eV on a centre and 1 point on a share nine times in ten, but another choice of orbitals often changes a share by 10 to 60% of itself, and typically moves a centre by 0.1 eV, or by 0.3 for an early metal's d and 0.7 for a metal's p."}, "notes": ["Our DFT code projects the states on free atoms' orbitals, made orthogonal by Löwdin's method, and our own script averages over energy, so counts and shares are approximate.", "A shell's centre is the mean energy of the middle 80% of its filled states, over all its element's atoms, and its marks are the means around their 10% and 90% points. Its count includes its share of the bonds, so a formally empty shell has one too.", "What a shell has below the lowest energy that is counted, as in the 2s bands of N, O and F, is left out, so its count can be short.", "Energies are from the valence-band top, and states are counted down to −12 eV, or −17 for Sn 5s. A shell may have gaps between its marks, so its centre is a mean and needn't be a level. Weight in a distant band can pull a mark far out, and the centre too.", "The shares of the highest filled and the lowest empty state are means over any states that are degenerate with them. Those within 0.3 eV can differ, since a flatter band nearby can outweigh that state.", "The rest of the states lies in shells that aren't named, such as most elements' outer s, or in no orbital, as between the atoms.", "These states are calculated without spin–orbit coupling, which would split Br 4p and Sn 5p.", "The remaining notes are on the crystal's structure and ground state.", "The gap in r²SCAN is typically 20 to 30% too narrow, by our tests."], "values": {"filled_shells": {"Sn 5s": {"electrons_per_atom": 1.8, "centre_eV": -4.38, "lower_mark_eV": -7.5, "upper_mark_eV": -0.5}, "Sn 5p": {"electrons_per_atom": 1.0, "centre_eV": -3.69, "lower_mark_eV": -5.8, "upper_mark_eV": -0.9}, "O 2p": {"electrons_per_atom": 5.0, "centre_eV": -4.07, "lower_mark_eV": -7.2, "upper_mark_eV": -1.4}, "Br 4p": {"electrons_per_atom": 5.4, "centre_eV": -2.23, "lower_mark_eV": -4.2, "upper_mark_eV": -0.8}, "F 2p": {"electrons_per_atom": 5.6, "centre_eV": -5.07, "lower_mark_eV": -6.9, "upper_mark_eV": -3.2}}, "shares_within_0.3_eV_of_the_valence_band_top_percent": {"Br 4p": 35, "Sn 5s": 34, "O 2p": 15, "Sn 5p": 8, "F 2p": 6, "the rest": 1}, "shares_within_0.3_eV_of_the_conduction_band_bottom_percent": {"Sn 5p": 78, "Br 4p": 3, "Sn 5s": 2, "O 2p": 1, "the rest": 16}, "shares_of_the_highest_filled_state_percent": {"Br 4p": 35, "Sn 5s": 33, "O 2p": 16, "Sn 5p": 9, "F 2p": 5, "the rest": 1}, "shares_of_the_lowest_empty_state_percent": {"Sn 5p": 80, "Br 4p": 1, "Sn 5s": 1, "the rest": 17}}, "structure": {"cell": {"a": 5.684, "b": 12.614, "c": 5.716}, "sites": [["Sn", "8m", 0, 0.0982, 0.2163], ["O", "4a", 0.25, 0, 0], ["Br", "4g", 0, 0.25, 0.7712], ["F", "4b", 0.25, 0, 0.5]], "relaxed_in": "r²SCAN", "starting_structure": "a calculated one, made by putting other elements into a structure from the Materials Project or the Crystallography Open Database and relaxing it with the learned potential PET-OMat"}, "ground_state": {"method": "r²SCAN", "program": "our DFT code", "energy_above_hull_meV_per_atom": 34, "magnetic_order": "none"}, "run_times": {"this_property": ["Our DFT code, r²SCAN single point with density of states (10 atoms, 5×5×5 k-mesh, 1,210-point k-mesh for the density of states): 23 s on 16 vCPUs (Intel Xeon)."]}}